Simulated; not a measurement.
{"material": "amorphous SiO₂/largely crystalline HfO₂ with an oxide layer of Al, at 10.9×10¹⁴ cations/cm²", "family": "thinner and thicker dipole layers between amorphous silica and largely crystalline hafnia", "design": {"dopant": "Al", "codopant": null, "share": 50, "cations": 12}, "added_cations_1e14_per_cm2": {"Al": 10.88}, "method": "Learned potentials made this structure. NEP89 quenched the two films, and PET-MAD relaxed them, and then, with every mass set to 25 u, melted the middle of the stack at 5000 K, held it at 3200 K for 4.5 ps, cooled it to 1400 K in 9 ps and then to 100 K, and relaxed it. r²SCAN at 500 eV (PAW, Γ point, dipole correction) then relaxed it for up to 12 steps, towards 0.12 eV/Å. Atoms tagged 0 stayed where the potentials put them, and those tagged 2 moved as one body. The undoped stacks' and crystalline oxides' values were calculated beforehand in the DFT code, with the same PAW files. A threshold shift is the vacuum step of a blank, which is the same stack with a layer of HfO₂, less this stack's. The blank's layer has as many cations as this one. What HSE06 adds to the blank is taken from a blank with eight. No cell was tested for whether bonds still join the silica to the hafnia.", "check_against_measurements": "At this dose the method failed its check. With La, Al and Y, mean shifts from the blank were 0.37 V off, where predicting no shift gives 0.29, though the three came out in the measured order. From the stack with no layer, which wasn't the check's zero, they were 0.20 V off. The measured values were interpolated or scaled from other doses, and the other elements and quantities are unchecked at this one. Measured with Al alone, in other stacks: +40 mV for each 10¹⁴/cm² (Suarez-Segovia et al., IEEE Electron Device Letters), and +0.12 V for 0.56 nm of its oxide (Zheng et al., IEEE Transactions on Electron Devices, 2022).", "limits": "There is no silicon channel, gate metal or fixed charge, and the layer was put at the interface by hand. The potentials have no explicit long-range electrostatics. PET-MAD's energies favour large dipoles more than r²SCAN's do, so it probably exaggerates differences between layers. The slab's free faces can set its gap. The melt's height is fixed by an assumed volume for each oxide, which the added thickness mostly repeats.", "note": "This is one small glass. Its step scatters from glass to glass by 0.6 to 1.2 V, depending on the layer, so only the mean of many is a prediction. A state's shares are as the DFT code divides it among the atoms, and another division would give other shares.", "zero_of_the_shifts": "The blank only adds HfO₂ to HfO₂, which should shift nothing, yet its vacuum step lies 0.41 ± 0.05 V from that of the stack with no layer, for an unknown cause. So the zero of these shifts is unsure by about that much, and those from the blank were mostly more negative than the measured ones.", "threshold_shift_of_all_cells_V": {"mean": 0.295, "standard_error": 0.088, "cells": 125, "mean_from_the_stack_with_no_layer": 0.718}, "r2SCAN": {"vacuum_step_hafnia_less_silica_eV": -1.232, "slab_gap_eV": 4.047, "highest_filled_state_shares": {"Si": 0.01, "O": 0.95, "Hf": 0.02, "Al": 0.02}, "lowest_empty_state_shares": {"Si": 0.0, "O": 0.39, "Hf": 0.61, "Al": 0.0}, "threshold_shift_V": -0.272, "largest_force_left_eV_per_angstrom": 0.284, "dopants": {"Al": {"effective_coordination_number": 4.23, "oxygen_bond_angstrom": 1.805, "share_of_its_oxygens_on_Si": 0.27, "share_of_its_oxygens_on_Hf": 0.61}}, "Si_O_Si_bridges": 40, "oxygens_on_one_Si": 15, "O_O_bonds": 0}, "structure_from_the_learned_potentials": {"cell_angstrom": [10.5, 10.5, 29.0], "elements": "Si O Si O O O O O O Si O O Si O O O Si O O O Si O O O Si O O O O O Si O Si Si Si Si Si Si O O O O O Si Si O O O Si O O Si O Si Si O O Si O Si O O O O Si O O O O O Si O O Hf O O O O O O O O Hf Hf O Hf O O Hf O O O O O O O O O Hf Hf Hf Hf Hf Hf Hf O Hf O O O O O Hf Hf Hf Hf O O O Hf O O O Hf O O O Hf O O O O O Hf Hf O O O O Hf O Hf O O O Al Al O Al O Al O Al O Al O O Al O Al O O Al O O O O O O O Al Al O Al", "tags": "001010011000010001111111000001010000111000110110110101100110010001101110211221221112112121212112221212111221111211212211222211222212122112121221111111111111111111111111111111", "positions_angstrom": [[4.132, 8.754, 5.71], [2.688, 8.373, 5.009], [2.269, 0.085, 16.563], [7.721, 10.191, 6.072], [6.167, 10.297, 11.333], [3.812, 10.216, 6.318], [1.936, 1.716, 5.829], [2.078, 1.346, 10.652], [1.095, 9.659, 16.026], [5.612, 3.394, 6.422], [0.353, 2.418, 7.919], [10.269, 0.332, 6.425], [8.254, 7.881, 8.246], [9.546, 3.206, 10.036], [8.756, 3.938, 7.681], [3.432, 5.638, 8.129], [9.342, 2.672, 8.512], [1.51, 9.736, 9.277], [2.037, 8.527, 11.569], [6.6, 2.116, 10.078], [3.324, 7.494, 11.445], [4.256, 3.548, 10.43], [9.586, 5.773, 10.908], [1.208, 6.974, 9.672], [0.407, 1.832, 6.38], [3.043, 1.366, 8.098], [9.001, 9.326, 8.229], [4.945, 4.82, 5.999], [0.233, 7.231, 5.33], [3.488, 0.35, 15.53], [9.237, 6.753, 5.769], [3.637, 7.395, 9.836], [8.638, 3.799, 6.054], [2.546, 6.866, 8.754], [3.883, 5.871, 6.574], [1.753, 7.31, 5.856], [1.032, 8.504, 10.28], [6.912, 1.245, 11.461], [4.581, 8.374, 11.954], [9.83, 2.774, 5.553], [2.514, 5.866, 5.678], [5.71, 3.415, 8.027], [0.831, 4.075, 11.986], [2.115, 1.019, 12.24], [7.04, 8.724, 5.852], [7.012, 3.841, 14.635], [0.69, 0.523, 12.774], [8.46, 1.379, 8.034], [5.419, 3.065, 9.569], [8.467, 0.987, 11.654], [4.424, 7.41, 6.599], [8.993, 7.279, 11.06], [5.634, 8.903, 5.048], [8.494, 3.695, 14.025], [9.837, 4.222, 11.326], [9.16, 6.843, 7.392], [8.917, 5.226, 5.341], [2.629, 0.438, 9.419], [7.965, 7.416, 9.765], [3.354, 1.25, 6.53], [6.888, 8.104, 7.374], [10.019, 8.536, 10.749], [7.098, 3.296, 5.757], [4.581, 2.198, 6.018], [8.854, 0.055, 7.184], [4.008, 10.248, 9.942], [8.555, 10.052, 14.121], [1.863, 7.658, 7.476], [8.557, 7.562, 12.56], [3.049, 6.139, 12.241], [4.627, 9.888, 11.409], [8.114, 7.74, 5.106], [9.16, 1.628, 23.937], [6.868, 1.758, 18.474], [0.591, 0.238, 19.136], [6.351, 1.626, 23.987], [9.161, 5.13, 23.935], [8.732, 9.549, 18.103], [1.421, 3.377, 22.176], [3.916, 8.627, 23.938], [8.226, 6.73, 18.197], [0.052, 8.616, 20.321], [4.599, 1.859, 13.903], [10.455, 10.375, 23.564], [8.001, 8.593, 20.431], [4.285, 3.386, 19.785], [3.911, 1.633, 23.933], [2.874, 5.076, 20.365], [7.788, 1.628, 22.464], [8.311, 1.595, 20.091], [3.952, 6.876, 21.978], [5.332, 5.403, 19.643], [9.167, 8.629, 23.938], [2.024, 4.135, 14.978], [8.199, 3.513, 18.292], [3.908, 5.131, 23.939], [6.35, 5.126, 23.988], [3.946, 3.384, 21.978], [9.357, 3.614, 19.909], [5.205, 6.877, 23.564], [6.908, 5.105, 18.363], [2.54, 5.128, 22.462], [1.57, 5.07, 18.712], [9.33, 7.072, 19.887], [4.073, 6.976, 19.833], [6.671, 3.378, 22.175], [10.458, 6.877, 23.56], [3.023, 3.641, 18.131], [0.649, 3.07, 19.293], [2.866, 1.63, 20.07], [5.7, 3.347, 18.3], [9.197, 3.376, 21.981], [2.631, 4.341, 12.959], [5.223, 9.912, 16.299], [7.788, 5.128, 22.464], [4.27, 10.367, 19.754], [9.2, 10.376, 21.98], [1.101, 5.128, 23.985], [8.015, 5.186, 20.327], [9.241, 10.162, 19.865], [1.101, 1.626, 23.991], [6.357, 8.629, 23.99], [6.674, 10.376, 22.172], [5.2, 3.378, 23.562], [1.869, 1.664, 17.001], [6.576, 7.697, 14.414], [6.676, 6.879, 22.177], [5.208, 10.376, 23.562], [1.424, 10.378, 22.176], [3.951, 10.374, 21.981], [0.013, 5.408, 19.933], [9.201, 6.879, 21.978], [9.164, 7.959, 15.729], [2.543, 8.629, 22.464], [2.537, 1.628, 22.465], [5.164, 8.585, 19.671], [6.458, 8.398, 16.848], [1.427, 6.879, 22.17], [0.557, 7.769, 18.047], [10.451, 3.376, 23.564], [5.417, 1.607, 20.14], [7.792, 8.628, 22.465], [1.107, 8.626, 23.987], [2.69, 8.656, 20.266], [4.526, 3.898, 13.536], [5.388, 4.428, 15.147], [8.134, 8.201, 17.202], [4.242, 5.856, 15.319], [9.466, 0.705, 13.036], [5.987, 0.499, 14.791], [1.555, 1.675, 18.845], [6.271, 5.559, 16.536], [3.068, 6.813, 16.231], [3.659, 0.258, 12.485], [1.34, 9.034, 19.109], [2.631, 2.26, 13.154], [2.77, 9.964, 18.049], [8.167, 8.247, 14.098], [4.447, 2.924, 15.768], [2.802, 3.172, 16.393], [5.298, 0.371, 18.024], [7.555, 1.123, 16.756], [7.725, 0.88, 15.059], [8.853, 2.032, 14.24], [3.018, 6.509, 18.043], [0.605, 4.633, 17.122], [9.615, 4.647, 14.698], [6.108, 1.964, 12.651], [8.666, 3.846, 12.41], [4.125, 8.211, 16.054], [5.658, 7.099, 15.728], [0.355, 8.099, 16.303], [1.36, 6.767, 15.586], [0.574, 5.075, 15.478]]}, "structure_after_r2SCAN": {"cell_angstrom": [10.5, 10.5, 29.0], "elements": "Si O Si O O O O O O Si O O Si O O O Si O O O Si O O O Si O O O O O Si O Si Si Si Si Si Si O O O O O Si Si O O O Si O O Si O Si Si O O Si O Si O O O O Si O O O O O Si O O Hf O O O O O O O O Hf Hf O Hf O O Hf O O O O O O O O O Hf Hf Hf Hf Hf Hf Hf O Hf O O O O O Hf Hf Hf Hf O O O Hf O O O Hf O O O Hf O O O O O Hf Hf O O O O Hf O Hf O O O Al Al O Al O Al O Al O Al O O Al O Al O O Al O O O O O O O Al Al O Al", "tags": "001010011000010001111111000001010000111000110110110101100110010001101110211221221112112121212112221212111221111211212211222211222212122112121221111111111111111111111111111111", "positions_angstrom": [[4.132, 8.754, 5.71], [2.688, 8.373, 5.009], [2.481, 0.281, 16.269], [7.721, 10.191, 6.072], [6.36, 10.374, 11.175], [3.812, 10.216, 6.318], [1.936, 1.716, 5.829], [2.223, 1.35, 10.627], [1.301, 9.808, 15.803], [5.612, 3.394, 6.422], [0.353, 2.418, 7.919], [10.269, 0.332, 6.425], [8.254, 7.881, 8.246], [9.555, 3.253, 9.996], [8.756, 3.938, 7.681], [3.432, 5.638, 8.129], [9.342, 2.672, 8.512], [1.568, 9.735, 9.289], [2.178, 8.573, 11.55], [6.677, 2.25, 10.048], [3.493, 7.592, 11.314], [4.263, 3.606, 10.454], [9.654, 5.85, 10.867], [1.261, 6.979, 9.724], [0.407, 1.832, 6.38], [3.043, 1.366, 8.098], [9.001, 9.326, 8.229], [4.945, 4.82, 5.999], [0.233, 7.231, 5.33], [3.753, 0.48, 15.274], [9.237, 6.753, 5.769], [3.691, 7.528, 9.688], [8.638, 3.799, 6.054], [2.546, 6.866, 8.754], [3.883, 5.871, 6.574], [1.753, 7.31, 5.856], [1.105, 8.522, 10.315], [7.085, 1.325, 11.382], [4.792, 8.418, 11.788], [9.83, 2.774, 5.553], [2.514, 5.866, 5.678], [5.71, 3.415, 8.027], [1.014, 4.119, 11.667], [2.332, 1.008, 12.209], [7.04, 8.724, 5.852], [7.17, 3.914, 14.524], [0.886, 0.573, 12.744], [8.46, 1.379, 8.034], [5.446, 3.136, 9.582], [8.654, 1.103, 11.542], [4.424, 7.41, 6.599], [9.02, 7.323, 11.041], [5.634, 8.903, 5.048], [8.672, 3.832, 13.951], [9.966, 4.292, 11.211], [9.16, 6.843, 7.392], [8.917, 5.226, 5.341], [2.708, 0.416, 9.399], [7.984, 7.447, 9.768], [3.354, 1.25, 6.53], [6.888, 8.104, 7.374], [10.094, 8.56, 10.806], [7.098, 3.296, 5.757], [4.581, 2.198, 6.018], [8.854, 0.055, 7.184], [4.136, 10.273, 9.845], [8.768, 10.255, 13.986], [1.863, 7.658, 7.476], [8.465, 7.603, 12.507], [3.278, 6.191, 12.008], [4.824, 9.949, 11.288], [8.114, 7.74, 5.106], [9.326, 1.864, 23.559], [7.024, 1.971, 18.204], [0.78, 0.487, 18.758], [6.516, 1.861, 23.609], [9.326, 5.366, 23.557], [9.236, 9.295, 17.838], [1.586, 3.612, 21.798], [4.082, 8.862, 23.56], [8.514, 6.737, 17.8], [0.263, 8.899, 20.02], [4.802, 2.013, 13.858], [10.621, 10.61, 23.186], [8.175, 8.847, 20.052], [4.468, 3.615, 19.443], [4.077, 1.868, 23.555], [3.002, 5.342, 19.99], [7.954, 1.863, 22.086], [8.462, 1.801, 19.766], [4.118, 7.112, 21.6], [5.497, 5.604, 19.328], [9.332, 8.864, 23.56], [2.24, 4.372, 14.338], [8.36, 3.702, 17.941], [4.074, 5.366, 23.561], [6.516, 5.362, 23.611], [4.111, 3.619, 21.6], [9.52, 3.853, 19.548], [5.371, 7.113, 23.186], [7.072, 5.28, 18.048], [2.705, 5.364, 22.084], [1.778, 5.322, 18.369], [9.544, 7.377, 19.466], [4.276, 7.218, 19.484], [6.837, 3.613, 21.797], [10.623, 7.113, 23.182], [3.178, 3.741, 17.911], [0.783, 3.312, 18.88], [3.013, 1.828, 19.772], [5.867, 3.558, 17.947], [9.363, 3.612, 21.603], [2.959, 4.293, 12.392], [5.488, 9.962, 16.008], [7.953, 5.363, 22.086], [4.44, 10.588, 19.412], [9.366, 10.611, 21.602], [1.267, 5.363, 23.608], [8.158, 5.389, 19.966], [9.448, 10.394, 19.477], [1.266, 1.862, 23.613], [6.523, 8.864, 23.612], [6.84, 10.612, 21.794], [5.366, 3.613, 23.184], [2.036, 1.85, 16.631], [6.632, 8.375, 14.471], [6.842, 7.114, 21.8], [5.374, 10.611, 23.184], [1.59, 10.613, 21.798], [4.116, 10.61, 21.603], [0.145, 5.634, 19.482], [9.366, 7.114, 21.6], [9.304, 8.085, 15.441], [2.709, 8.864, 22.086], [2.702, 1.863, 22.087], [5.354, 8.826, 19.442], [6.543, 8.414, 16.898], [1.592, 7.115, 21.792], [0.877, 7.809, 17.804], [10.617, 3.612, 23.186], [5.586, 1.832, 19.8], [7.958, 8.863, 22.087], [1.273, 8.861, 23.609], [2.872, 8.856, 19.911], [4.779, 4.008, 13.281], [5.512, 4.612, 14.892], [8.263, 8.222, 16.91], [4.424, 6.087, 14.994], [9.675, 0.888, 12.924], [6.305, 0.851, 14.82], [1.767, 1.948, 18.478], [6.449, 5.747, 16.198], [3.192, 6.995, 15.883], [3.867, 0.255, 12.392], [1.536, 9.262, 18.781], [2.864, 2.279, 13.047], [2.976, 10.188, 17.762], [8.283, 8.525, 13.951], [4.481, 3.213, 15.566], [2.77, 3.517, 16.067], [5.552, 0.517, 17.694], [8.075, 1.095, 16.772], [8.054, 1.054, 15.046], [9.124, 2.202, 14.17], [3.276, 6.667, 17.68], [1.347, 4.611, 16.554], [9.747, 4.842, 14.614], [6.286, 2.017, 12.56], [8.847, 3.943, 12.346], [4.238, 8.391, 15.8], [5.757, 7.278, 15.552], [0.487, 8.28, 16.091], [1.482, 6.977, 15.276], [0.868, 5.268, 14.992]]}, "run_times": ["melt and quench of 2 cells with the learned potential PET-MAD, 64 runs (174 atoms): 3,056 to 6,190 s each on 4 vCPUs (AMD EPYC).", "r²SCAN relaxation, 128 runs (174 atoms): 103 to 1,002 s each on 16 vCPUs (AMD EPYC, Intel Xeon).", "HSE06 single point, 4 runs (174 atoms): 357 to 930 s each on 16 vCPUs (AMD EPYC, Intel Xeon)."]}